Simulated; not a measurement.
{"formula": "HfGeO4", "space_group": "I4_1/a", "property": "lattice thermal conductivity", "of": {"temperature_K": 300}, "method": {"name": "the phonons' Boltzmann equation with three-phonon, four-phonon and isotope scattering, and wave-like tunnelling between branches, on forces from r²SCAN", "program": "Our DFT code, phono3py 4.13 and FourPhonon 1.3, with our own scripts for the force constants", "known_error": "In our test of r²SCAN near 300 K on 44 crystals that are bonded in three dimensions, it lay typically 13% above single crystals' measured values and 50% above polycrystals', and one in ten was off by a factor of 2."}, "notes": ["The crystal is taken as perfectly ordered, and any mixing of its elements on one kind of site, as in a solid solution, would usually lower the conductivity, and greatly if their masses differ widely.", "The conductivity is a mean over directions, for the perfect lattice as it is at 0 K, whether or not that survives to this temperature.", "The force constants were fitted to the forces in 118 randomly displaced supercells, with Born charges found by perturbation theory in our DFT code with r²SCAN.", "The strongest bonds set the cubic forces' share, which says little of a loosely held atom.", "The carriers' medians are weighted by the heat that each mode carries, and that of the free path needn't be the product of the other two. These medians follow whichever modes still carry the heat, so more scattering can raise them.", "Branches are counted from the lowest at each wavevector.", "The phonons' mesh has 810 wavevectors, and a listed mode's share of the heat is that of all its equivalent wavevectors together. The modes nearest Γ also stand for the longer waves that the mesh misses, so their shares, and those of the lowest frequencies, depend on the mesh.", "Tunnelling between branches is in the conductivity, and is left out of the shares of the heat and of the medians. Tunnelling isn't calculated again for any figure in grains, with one isotope or without four-phonon scattering.", "The grains' walls are taken to scatter every phonon.", "Wavevectors q are in the reciprocal axes of the conventional cell.", "The values leave out spin–orbit coupling.", "The remaining notes are on the crystal's structure and ground state.", "The gap in r²SCAN is typically 20 to 30% too narrow, by our tests."], "structure": {"origin_choice": 2, "cell": {"a": 4.854, "c": 10.52}, "sites": [["Hf", "4a", 0, 0.25, 0.125], ["Ge", "4b", 0, 0.25, 0.625], ["O", "16f", 0.1725, 0.0182, 0.2933]], "relaxed_in": "r²SCAN", "starting_structure": "a measured one from the Crystallography Open Database"}, "values": {"conductivity_W_per_m_K": 12, "conductivity_by_axis_W_per_m_K": {"a": 14, "b": 14, "c": 9.7}, "isotopically_pure_conductivity_W_per_m_K": 13, "conductivity_in_100_nm_grains_W_per_m_K": 7.5, "lattice_thermal_diffusivity_mm2_per_s": 4.3, "isochoric_heat_capacity_MJ_per_m3_K": 2.87, "heat_carriers": {"median_free_path_nm": 57, "median_speed_km_per_s": 3.2, "median_lifetime_ps": 16, "percent_of_heat_capacity_that_carries_half_the_heat": 0.88}, "frequency_below_which_heat_is_carried_cm-1": {"50%": 73, "90%": 270}, "percent_of_heat_by_frequency_cm-1": {"0 to 50": 23, "50 to 100": 43, "100 to 150": 11, "150 to 200": 7, "200 to 250": 5, "250 to 300": 3, "300 to 350": 3, "350 to 400": 1, "over 400": 4}, "percent_of_heat_by_branch": {"1": 20, "2": 27, "3": 27, "4": 2, "5": 3, "6": 4, "7 to 36": 17}, "modes_that_carry_the_most_heat": [{"branch": 3, "at": "q = (1/9, 0, 0)", "equivalent_wavevectors": 4, "frequency_cm-1": 55, "speed_km_per_s": 7.0, "lifetime_ps": 69, "percent_of_heat": 9.3}, {"branch": 3, "at": "q = (1/9, 0, 1/5)", "equivalent_wavevectors": 8, "frequency_cm-1": 64, "speed_km_per_s": 6.2, "lifetime_ps": 24, "percent_of_heat": 4.1}, {"branch": 2, "at": "q = (1/9, 0, 1/5)", "equivalent_wavevectors": 8, "frequency_cm-1": 37, "speed_km_per_s": 3.7, "lifetime_ps": 57, "percent_of_heat": 3.4}, {"branch": 2, "at": "q = (1/9, 0, 0)", "equivalent_wavevectors": 4, "frequency_cm-1": 27, "speed_km_per_s": 3.8, "lifetime_ps": 85, "percent_of_heat": 3.3}, {"branch": 1, "at": "q = (1/9, 0, 1/5)", "equivalent_wavevectors": 8, "frequency_cm-1": 33, "speed_km_per_s": 3.4, "lifetime_ps": 46, "percent_of_heat": 2.3}, {"branch": 3, "at": "q = (1/9, 1/9, 0)", "equivalent_wavevectors": 4, "frequency_cm-1": 73, "speed_km_per_s": 6.2, "lifetime_ps": 25, "percent_of_heat": 2.2}, {"branch": 2, "at": "q = (1/9, 1/9, 0)", "equivalent_wavevectors": 4, "frequency_cm-1": 41, "speed_km_per_s": 3.8, "lifetime_ps": 68, "percent_of_heat": 2.2}, {"branch": 3, "at": "q = (0, 0, 1/5)", "equivalent_wavevectors": 2, "frequency_cm-1": 40, "speed_km_per_s": 6.2, "lifetime_ps": 52, "percent_of_heat": 2.1}], "heat_capacity_weighted_anharmonic_linewidth_percent_of_frequency": 1.1, "cubic_forces_at_classical_thermal_displacements_percent_of_harmonic": 12, "four_phonon_percent_of_heat_carrying_phonons_scattering": 2, "tunnelling_percent_of_conductivity": 3}, "ground_state": {"method": "r²SCAN", "program": "our DFT code", "energy_above_hull_meV_per_atom": 0, "magnetic_order": "none"}, "notes_on_the_results": {"notes": ["The conductivity would be 2% higher without four-phonon scattering, and 1% lower in the relaxation-time approximation.", "Our own correction for the longest sound waves, which phono3py's mesh samples poorly, gives 15% of the conductivity.", "A separate calculation of its harmonic spectrum, by frozen waves, found no imaginary mode at its own wavevectors.", "The remaining notes are on the crystal's structure and ground state.", "An estimate puts this formula's other structure higher. It rests on a stored DFT result in VASP's r²SCAN+D4, shifted by a fit to the scale of our DFT code's r²SCAN. Only the shift depends on a structure that a learned potential relaxed."]}, "run_times": {"this_property": ["Drawing of randomly displaced supercells: 1 s on 4 vCPUs (AMD EPYC).", "Our DFT code, r²SCAN single point, 38 runs: from 9 s to 27 s (both of those: 60 atoms, 2×2×2 k-mesh) on 16 vCPUs, summing to 10 min.", "Our DFT code, r²SCAN single point, 84 runs: from 7 s (36 atoms, 2×2×2 k-mesh) to 69 s (60 atoms, 6 k-points) on 4 vCPUs, summing to 36 min.", "Our DFT code, r²SCAN DFPT permittivity and Born charges with their ground state (12 atoms, 75 k-points, 144-point k-mesh for the field's response in a reduced basis): 1.8 min on 16 vCPUs (Intel Xeon).", "phono3py and FourPhonon, phonon Boltzmann transport with three-phonon scattering and randomly sampled four-phonon processes, after a fit of force constants to given forces (12 atoms, 810 three-phonon q-points): 3.2 min on 16 vCPUs (Intel Xeon).", "Together these used 6.5 vCPU-hours."]}}